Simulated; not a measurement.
{"formula": "CsAgCl2", "space_group": "Cmcm", "property": "point defect", "of": {"defect": "V on Ag's site"}, "method": {"name": "r²SCAN+rVV10 supercell at one k-point, searched from several starting structures in PBEsol, corrected for its size, and set against HSE06's band edges", "program": "VASP 6.6.1, with our DFT code for the band edges and the permittivity, and pydefect 0.10.1 for the correction", "known_error": "Twenty-nine levels of Ti to Cu, nearly all in tetrahedral semiconductors, were 0.2 eV from measured ones on average, but both in gaps of over 3.5 eV were 0.8 too high; formation energies were 0.5 eV off for Schottky and Frenkel pairs, nearly all in halides, and a like calculation of neutral oxygen vacancies was 0.8 eV off."}, "notes": ["Charges from +4 to −2 were calculated, in a supercell of 48 atoms whose images lie 11.2 Å apart. There, at one mean-value k-point, away from Γ, VASP relaxed 44 defect structures with PBEsol, and then, with r²SCAN+rVV10, the best at each charge that the defect held. A relaxation stops, often at its first step in the second functional, once it is predicted to gain under 4 meV more in the first or 8 meV in the second, and that gain is counted. One that runs out of steps may have up to 50 meV left. The size correction (after Kumagai and Oba) uses a static permittivity of 6.0 to 9.3 by axis.", "The remaining notes are on the crystal's structure and ground state.", "r²SCAN+rVV10 puts Cu's and Ag's filled d levels too high, so such a compound's gap is typically 1 to 2 eV too narrow, and can close."], "caution": "Some of these results are doubtful; see the notes after them.", "structure": {"cell": {"a": 4.348, "b": 19.109, "c": 5.576}, "sites": [["Cs", "4c", 0, 0.0838, 0.25], ["Ag", "4c", 0, 0.3007, 0.25], ["Cl", "4c", 0, 0.4325, 0.25], ["Cl", "4c", 0, 0.724, 0.25]], "relaxed_in": "r²SCAN+rVV10", "starting_structure": "a measured one from the Crystallography Open Database"}, "values": {"host_band_gap_eV": 3.79, "stable_charges": [2, 1, 0], "further_charges_may_be_stable": true, "transition_levels": [{"charges": "+2/+1", "above_valence_band_eV": 0.92, "below_conduction_band_eV": 2.87}, {"charges": "+1/0", "above_valence_band_eV": 3.03, "below_conduction_band_eV": 0.76}], "formation_energy_with_fermi_level_at_valence_band_top_eV": {"+3": 0.34, "+2": -0.58, "+1": 0.34, "0": 3.37}, "formation_energy_with_fermi_level_in_mid_gap_eV": 2.24, "growth_for_these_energies": {"favours_the_defect": "most", "chemical_potentials_from_elements_at_0_K_eV": {"V": -3.31, "Ag": 0.0}, "in_equilibrium_with": ["elemental Ag", "solid CsCl from the Materials Project", "solid Cs₃V₂Cl₉ from the Materials Project"]}, "unpaired_electrons": {"+2": 2, "+1": 3, "0": 4}, "capture_of_a_carrier": {"charge_before": 2, "captures": "electron", "zero_phonon_line_eV": 2.87, "relaxation_energy_eV": 0.82, "mean_phonon_energy_meV": 32, "huang_rhys_factor": 25.9, "classical_barrier_to_nonradiative_capture_eV": 1.28, "emission_peak_if_radiative_eV": 2.05, "emission_width_at_300_K_eV": 0.51}}, "ground_state": {"method": "r²SCAN+rVV10", "program": "our DFT code", "energy_above_hull_meV_per_atom": 0, "magnetic_order": "none"}, "notes_on_the_results": {"notes": ["Aligned by the mean electrostatic potential, HSE06's valence-band top lies 0.69 eV below r²SCAN+rVV10's, and its conduction-band bottom 0.35 eV above r²SCAN+rVV10's, whose gap is 2.76 eV with the supercell's settings. Unless it is said below, a deep level stays put while those edges move, so its depth changes by that edge's shift.", "At a charge of +2, with two unpaired electrons and 94% of the atoms' spin on one V, it has 5 Cl at 2.25 to 2.46 Å, where Ag had 5 Cl at 2.52 to 2.83 Å, and lies 0.3 Å off the site. At a charge of +1, with three unpaired electrons and 98% of the atoms' spin on one V, it has 5 Cl at 2.43 to 2.52 Å, where Ag had 5 Cl at 2.52 to 2.83 Å, and lies 0.3 Å off the site. At a charge of 0, with four unpaired electrons and 90% of the atoms' spin on one V, it has 5 Cl at 2.48 to 2.63 Å and 1 Ag at 2.82 Å, where Ag had 5 Cl at 2.52 to 2.83 Å, and lies 0.4 Å off the site, and one Ag atom has moved 1.2 Å towards the defect's site. At a charge of −2, with four unpaired electrons and 89% of the atoms' spin on one V, it has 5 Cl at 2.34 to 2.69 Å and 1 Ag at 2.78 Å, where Ag had 5 Cl at 2.52 to 2.83 Å, and lies 0.6 Å off the site, and one Cl atom has moved 1.7 Å off its site.", "At a charge of +2 the defect can capture an electron from the conduction-band bottom, which frees 2.87 eV. The atoms then move, by 4.8 amu^½ Å in mass-weighted distance, and give 0.82 eV to phonons, so the emission peaks at 2.05 eV. Of that relaxation, 0.29 eV is the correction for the cell's size, mostly for the ions' polarisation beyond it. The motion and its forces are only those within the cell. By the forces that set off that motion, the phonons' mean energy is 32 meV, and so the Huang–Rhys factor is 26. That makes the band 0.38 eV wide at half its height in the cold, and 0.51 eV at 300 K. The two states' parabolas cross 1.3 eV up, which is the classical barrier to capture without light. Any error in HSE06's gap passes into these energies. Stiff modes rule the phonons' mean energy, so the Huang–Rhys factor is a lower bound. This isn't the light of a transition within V's own d or f shells, which wasn't calculated. In our tests in GaN, this method's emission peaks were 0.15 to 0.9 eV too low.", "At a charge of −1 and −2 at least one starting structure didn't settle, or rearranged the whole cell, and is left out. Where V has a partly filled d or f shell, its levels are less sure, since r²SCAN misplaces such a shell.", "The last two electrons at a charge of −2 were also put into the perfect crystal, with their distortion, and relaxed as the defect was. Their level there is 3.71 eV above the valence-band top. The defect's own level can't be set directly against that, since its size correction puts the whole charge at the guest. With the guest and the pair corrected as two point charges instead, the defect binds each electron 0.14 eV more deeply than the perfect crystal does. The crystal may also hold a deeper pair of another kind, which wasn't sought.", "At a charge of −2 the last two electrons are bound hardly more deeply, if at all, than a pair that the perfect crystal holds by itself. So they may well be the host's, and that charge isn't counted. Whether a charge more negative than 0 is stable isn't known, since that turns on an energy that this method can't give.", "These numbers aren't settled, and are only for information. With the Fermi level at the valence-band top, the formation energy came out at 7.11 eV at a charge of −1 and 10.42 eV at −2. Counted from the valence-band top, the runs put the level (0/−2) at 3.52 eV.", "With the Fermi level at the valence-band top, the formation energy is 1.36 eV at a charge of +4. By these runs that charge is never stable, and in a larger cell the defect may not keep it.", "Cl₂ is taken as no richer than at 1000 K and 1 bar, and all else is at 0 K. With the Fermi level less than 0.29 eV above the valence-band top its energy is below zero, so it would form until it had pushed the Fermi level back.", "At a charge of +3, where it isn't stable, the last carriers may be the band's own, which only so small a cell holds near the defect. Only the nearest neighbours are listed, so longer bonds may be left out. HSE06 often makes so wide a gap too narrow, by a few tenths of an eV or, in the widest, by over 2 eV, so levels may lie further from one edge or both than is given, and one just inside the true gap may be missed. The edges' error also passes into the formation energies of charged states, and of those with a shallow or localised carrier."]}, "run_times": {"this_property": ["Our DFT code, r²SCAN single point, 2 runs (8 atoms): 7 s (40 k-points) and 11 s (160 k-points) on 4 vCPUs (AMD EPYC).", "Our DFT code, r²SCAN single point with band energies, 4 runs (8 atoms, 40 k-points): from 6 s (bands at 10 k-points) to 14 s (bands at 76 k-points) on 4 vCPUs (AMD EPYC), summing to 37 s.", "Our DFT code, HSE06 single point with band energies (8 atoms, 48 k-points, bands at 1 k-point): 39 s on 16 vCPUs (Intel Xeon).", "Our DFT code, r²SCAN single point with band energies (8 atoms, 100 k-points, bands at 4 k-points): 12 s on 4 vCPUs (Intel Xeon).", "Our DFT code, r²SCAN DFPT Γ-point phonons, permittivity and Born charges with their ground state (8 atoms, 40 k-points, further k-points of its own for the field's response): 38 s on 16 vCPUs (Intel Xeon).", "pydefect, finite-size charge corrections, 49 runs: 2 to 5 s each on 4 vCPUs, summing to 1.9 min.", "Its runs, timed or not, include those on the perfect crystal, and any on an element, but not those behind its hull of competing phases."]}}